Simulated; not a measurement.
{"formula": "Y2InGe", "space_group": "P2_1/m", "property": "relaxed structure and formation energy", "method": {"name": "r²SCAN", "program": "dft", "known_error": "On alloys and other crystals with few anions or none in our tests, it missed measured formation enthalpies by 0.05 eV per atom and volumes by 1.5% on average. Its competing phases and elements may have used any of our builds. Put on one zero, their energies agreed within 0.13 meV per atom in nine of ten, but about one magnetic run in fifty ended in another state."}, "notes": ["A learned potential took the relaxation's first steps, and DFT finished it. No distortion of lower symmetry was looked for, except any that an order of spins or orbitals brings, so the crystal may be unstable against one.", "The hull is built from a list of measured and predicted phases of these elements, in the same method. Most of those were relaxed by a learned potential and then loosely by DFT, which in a few left the potential's cell as it was.", "In our tests the cohesive energies of 22 transition metals missed by 0.4 eV per atom on average, and a compound carries its elements' errors in proportion.", "The states at the Fermi level are averaged over about 0.1 eV.", "A label such as Y1 counts that element's sites, in the structure's order.", "The formation energy is relative to hcp Y (ferromagnetic in r²SCAN, unlike the real metal; the moments lower that metal by about 40 meV per Y atom), tetragonal In and diamond Ge.", "Our list of phases has no other structure of this formula, so none was compared."], "values": {"formation_energy_eV_per_atom": -0.806, "energy_above_hull_meV_per_atom": 49, "cohesive_energy_eV_per_atom": 4.44, "band_gap_eV": 0.0, "states_at_fermi_level_per_eV_per_atom": 0.64, "unenhanced_sommerfeld_coefficient_mJ_per_K2_per_mol_of_atoms": 1.5, "density_g_per_cm3": 5.95, "volume_Å3_per_atom": 25.47, "magnetic_order": "none", "dimensions_of_bonding": 3, "is_polar": false, "nearest_neighbours_Å": {"In–Ge": 2.8, "Y–Ge": 3.01}, "neighbours": {"Y1": "3 Ge (2 at 3.02 and 1 at 3.42 Å), 4 In (1 at 3.11, 2 at 3.17 and 1 at 3.25 Å) and 2 Y at 3.65 Å", "Y2": "4 Ge (2 at 3.01, 1 at 3.03 and 1 at 3.43 Å), 3 In (2 at 3.16 and 1 at 3.29 Å) and 6 Y (2 at 3.75, 2 at 3.79 and 2 at 3.90 Å)", "In": "2 Ge at 2.80 Å (94° apart) and 7 Y at 3.11 to 3.29 Å", "Ge": "2 In at 2.80 Å and 7 Y (5 at 3.01 to 3.03 and 2 at 3.42 to 3.43 Å)"}, "lowest_mixture_of_other_formulas": [{"formula": "Y4Ge3", "space_group": "I-43d", "share_of_atoms": 0.508, "formation_energy_eV_per_atom": -1.013, "structure_is_by_analogy": true}, {"formula": "Y3In5", "space_group": "Pnma", "share_of_atoms": 0.323, "formation_energy_eV_per_atom": -0.621, "structure_is_from": "the Materials Project"}, {"formula": "Y11In6Ge4", "space_group": "I4/mmm", "share_of_atoms": 0.169, "formation_energy_eV_per_atom": -0.823, "structure_is_from": "the Materials Project"}], "energy_above_that_mixture_meV_per_atom": 49}, "structure": {"cell": {"a": 6.008, "b": 4.096, "c": 8.688, "beta": 107.62}, "sites": [["Y", "2e", 0.1906, 0.25, 0.4192], ["Y", "2e", 0.7216, 0.25, 0.9397], ["In", "2e", 0.6225, 0.25, 0.2922], ["Ge", "2e", 0.1228, 0.25, 0.7957]], "relaxed_in": "r²SCAN", "before_relaxation": {"source": "a calculated one from the Alexandria database", "space_group": "P2_1/m", "cell": {"a": 6.035, "b": 4.12, "c": 8.689, "beta": 107.72}, "sites": [["Y", "2e", 0.1883, 0.25, 0.4176], ["Y", "2e", 0.7219, 0.25, 0.9396], ["In", "2e", 0.6213, 0.25, 0.2944], ["Ge", "2e", 0.1238, 0.25, 0.7968]]}}, "notes_on_the_results": {"notes": ["No lower state came from starting with parallel or opposed spins. The first, coarse run had moments, which died in the relaxation."]}, "run_times": {"relaxation_and_ground_state": ["The learned potential PET-MAD, first guess at the structure, which DFT may not use (8 atoms): 10 s on 4 vCPUs (AMD EPYC).", "r²SCAN single point, 9 runs (8 atoms): from 9 s (168 k-points, light settings) to 41 s (168 k-points, spin-polarised, light settings) on 4 vCPUs (AMD EPYC), summing to 3.5 min.", "r²SCAN single point, 3 runs: from 10 s (8 atoms, 420 k-points) to 15 s (16 atoms, 100 k-points, spin-polarised, light settings) on 16 vCPUs (AMD EPYC), summing to 39 s.", "r²SCAN relaxation, 2 runs (8 atoms, 200 k-points, spin-polarised, 5 steps): 28 s each on 16 vCPUs (AMD EPYC).", "r²SCAN single point with band energies (8 atoms, 240 k-points, bands at 306 k-points): 10 s on 16 vCPUs (AMD EPYC).", "Together these used 43 vCPU-minutes."]}}